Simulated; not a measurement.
{"material": "amorphous La₀.₈Zr₀.₂O₁.₆ on monolayer MoTe₂", "family": "amorphous insulators on monolayer channels", "design": {"channel": "MoTe2", "host": "La", "guest": "Zr", "share": 0.2, "nitrogen": 0}, "what": "one periodic stack of amorphous La₀.₈Zr₀.₂O₁.₆ and monolayer MoTe₂, with two interfaces", "formula": "La40Mo12Zr10H8O84Te24", "method": "A stack is periodic, with one perfect trigonal prismatic sheet of 12 formula units between the two faces of a film of the insulator. The film was melted and quenched alone by the learned potential PET-MAD, with every mass set to 25 u, and four hydrogens on each face, which extra anions balance (two H₂O in an oxide). Restraints kept it within 21 Å, the anions apart, and each hydrogen on an anion near its face. That potential, with D3's dispersion, laid the sheet on the film and set the stack's height. Then r²SCAN+rVV10 relaxed its atoms for up to about eight steps at Γ, and r²SCAN at one other k-point lined up the sheet and the film's middle by the potentials at their atoms. The insulator's edges are medians over 6 cells of the glass alone, which PET-MAD quenched and r²SCAN relaxed. They are from PBE0 with 1/ε∞ of exact exchange, in one snapshot of PET-MAD's zero-point and 300 K vibrations. The sheet is cut from the 2H crystal, as r²SCAN+rVV10 relaxes that. Its edges are the free sheet's in HSE06, each moved as spin–orbit coupling moves r²SCAN's. The code is our DFT code, but for the crystal, the spin–orbit shifts and the glass's ε∞, which are VASP's.", "check_against_measurements": {"summary": "This method failed its check, against 20 barriers for holes by photoemission on MoS₂ and WS₂ of one or more layers. A change of insulator was 1.31 eV off (root mean square), where 0.5 was allowed and predicting no change gives 1.28. The values were 1.0 eV off, and the worst, one each of TiO₂ and ZnO, 2.5 eV. Three changes of channel on silica were 0.95 eV off, against 0.57. Six conduction edges by internal photoemission were from 0.4 eV too low to 1.4 eV too high. These figures are from before hydrogen was tethered to the anions in the melt. The channel's gap, which the barrier for electrons subtracts, is unchecked, as are the density, the permittivity and the bonds.", "properties": {}}, "caveats": ["The barriers rest on the dipoles of the film's faces, which the potential and the assumed amount of hydrogen set, and the standard errors leave that out. The potential feels no long-range field, and nothing keeps a film unpolarised. So a stack's barriers are for the film's middle, between faces whose own can differ by 2 eV. An insulator that is grown on a sheet may meet it quite differently, and its screening of the sheet's gap isn't included.", "A stack has a gap if r²SCAN gives it over 0.3 eV at its one k-point. The others are averaged in, and the mean is unsound if they are the majority.", "By our own rule, a cell is partly crystallised if its cations' strongest Bragg peak is over half a perfect crystal's. Glassy ones have 0.15 to 0.4 of it, and some lie between.", "The hybrid's gaps of these glasses can miss those of real films by about 2 eV either way. Silica's is 9.9 eV against a measured 8.9 (Afanas'ev and Stesmans, 2000).", "The quick quench leaves defects in some films, such as molecules of water, or silicon with under four anions."], "this_stack": {"electron_barrier_ev": 3.344, "hole_barrier_ev": 0.758, "r2scan_gap_at_one_k_point_ev": 1.267}, "mean_of_all_stacks": {"electron_barrier_ev": 3.114, "hole_barrier_ev": 0.988, "percent_with_a_gap": 100.0}, "partly_crystallised": false, "strongest_bragg_peak_of_the_cations": 0.297, "closest_pair_across_without_hydrogen": {"atoms": "Te–O", "angstrom": 3.18}, "hydrogens_on_no_anion": 0, "oxygens_with_two_or_more_hydrogens": 0, "quench_ps": 15.3, "structure_from_learned_potential": {"lattice_angstrom": [[12.271, 0.0, 0.0], [-6.135, 10.627, 0.0], [0.0, 0.0, 26.317]], "sites_fractional": [["Mo", 0.1739, 0.6902, 0.0618], ["Te", 0.842, 0.3532, 0.9912], ["Te", 0.8411, 0.3513, 0.1282], ["Mo", 0.3405, 0.018, 0.0602], ["Te", 0.0067, 0.6863, 0.9928], ["Te", 0.0052, 0.686, 0.1295], ["Mo", 0.1736, 0.1845, 0.0602], ["Te", 0.8405, 0.8518, 0.9922], ["Te", 0.839, 0.8516, 0.1287], ["Mo", 0.3417, 0.5204, 0.0603], ["Te", 0.0065, 0.1829, 0.9927], ["Te", 0.0069, 0.1844, 0.1288], ["Mo", 0.5033, 0.85, 0.0607], ["Te", 0.1732, 0.5234, 0.9949], ["Te", 0.1748, 0.5201, 0.1277], ["Mo", 0.5077, 0.3533, 0.0598], ["Te", 0.1731, 0.0169, 0.9921], ["Te", 0.1748, 0.0194, 0.1286], ["Mo", 0.6736, 0.6852, 0.0602], ["Te", 0.3399, 0.3527, 0.9918], ["Te", 0.3397, 0.3528, 0.1267], ["Mo", 0.8397, 0.0176, 0.0605], ["Te", 0.5075, 0.686, 0.9921], ["Te", 0.5075, 0.6856, 0.1288], ["Mo", 0.675, 0.1877, 0.0594], ["Te", 0.3389, 0.8516, 0.9914], ["Te", 0.3402, 0.8532, 0.1297], ["Mo", 0.8403, 0.5184, 0.0606], ["Te", 0.5064, 0.1854, 0.9914], ["Te", 0.5075, 0.1862, 0.1275], ["Mo", 0.0064, 0.8527, 0.0609], ["Te", 0.6748, 0.5186, 0.9917], ["Te", 0.6729, 0.5191, 0.1287], ["Mo", 0.0062, 0.3508, 0.0604], ["Te", 0.6713, 0.0165, 0.9928], ["Te", 0.6718, 0.0189, 0.127], ["La", 0.1822, 0.4036, 0.6121], ["O", 0.709, 0.5221, 0.5367], ["Zr", 0.2341, 0.9741, 0.3589], ["Zr", 0.6876, 0.858, 0.2918], ["O", 0.7577, 0.3729, 0.6676], ["La", 0.7252, 0.4005, 0.3596], ["O", 0.1357, 0.5751, 0.5973], ["La", 0.0302, 0.6139, 0.4036], ["O", 0.576, 0.4594, 0.6379], ["La", 0.8581, 0.7311, 0.5691], ["La", 0.6087, 0.6596, 0.6684], ["O", 0.3704, 0.9238, 0.3923], ["O", 0.2967, 0.9244, 0.6281], ["O", 0.6789, 0.9392, 0.6272], ["O", 0.4622, 0.1806, 0.6878], ["La", 0.4018, 0.7552, 0.3543], ["O", 0.7261, 0.0655, 0.5199], ["O", 0.942, 0.5522, 0.8358], ["La", 0.1268, 0.2102, 0.5061], ["La", 0.6466, 0.204, 0.4961], ["O", 0.397, 0.0738, 0.318], ["O", 0.2141, 0.3821, 0.3102], ["O", 0.9023, 0.8389, 0.6425], ["La", 0.8303, 0.2468, 0.2702], ["O", 0.6715, 0.3628, 0.79], ["O", 0.4389, 0.0457, 0.508], ["O", 0.3655, 0.5515, 0.6483], ["O", 0.441, 0.1123, 0.8314], ["La", 0.8282, 0.1664, 0.6009], ["La", 0.9223, 0.839, 0.7304], ["O", 0.9555, 0.2321, 0.3342], ["O", 0.795, 0.8703, 0.3534], ["O", 0.6036, 0.943, 0.3426], ["La", 0.0734, 0.0547, 0.6351], ["Zr", 0.9801, 0.2532, 0.7188], ["O", 0.2226, 0.3081, 0.423], ["Zr", 0.3394, 0.9991, 0.6971], ["O", 0.641, 0.6841, 0.581], ["O", 0.6795, 0.0431, 0.7804], ["O", 0.8433, 0.4234, 0.4421], ["O", 0.558, 0.2223, 0.4125], ["O", 0.7817, 0.1393, 0.6898], ["La", 0.665, 0.2223, 0.7297], ["La", 0.5904, 0.6576, 0.806], ["O", 0.7312, 0.8619, 0.7426], ["O", 0.5204, 0.3722, 0.3341], ["O", 0.6811, 0.5493, 0.8451], ["O", 0.2779, 0.2459, 0.6181], ["La", 0.9912, 0.5196, 0.5304], ["La", 0.1394, 0.686, 0.7905], ["O", 0.9898, 0.3441, 0.6516], ["O", 0.2197, 0.0758, 0.4115], ["La", 0.4995, 0.3234, 0.8461], ["O", 0.9567, 0.7015, 0.4869], ["O", 0.4175, 0.7017, 0.7904], ["La", 0.2698, 0.5103, 0.4552], ["O", 0.5138, 0.713, 0.2895], ["O", 0.5005, 0.987, 0.7148], ["O", 0.8926, 0.5762, 0.6037], ["O", 0.1906, 0.0306, 0.7102], ["O", 0.9074, 0.364, 0.751], ["O", 0.4897, 0.7613, 0.6917], ["O", 0.5197, 0.4843, 0.4629], ["La", 0.9232, 0.2805, 0.4251], ["O", 0.6484, 0.1997, 0.314], ["O", 0.7192, 0.3809, 0.2522], ["O", 0.7012, 0.1216, 0.417], ["O", 0.9703, 0.0893, 0.4336], ["O", 0.7998, 0.3311, 0.5607], ["O", 0.2051, 0.6426, 0.7065], ["O", 0.823, 0.6184, 0.3722], ["O", 0.4115, 0.4898, 0.8489], ["O", 0.4229, 0.7801, 0.5517], ["La", 0.7329, 0.6074, 0.456], ["La", 0.9456, 0.3648, 0.8389], ["O", 0.3362, 0.2389, 0.5077], ["O", 0.4654, 0.5285, 0.7367], ["O", 0.0193, 0.1777, 0.5846], ["O", 0.7771, 0.7819, 0.2594], ["La", 0.2177, 0.3353, 0.8118], ["O", 0.7629, 0.0229, 0.2475], ["La", 0.3915, 0.3256, 0.6933], ["La", 0.8311, 0.012, 0.818], ["La", 0.3432, 0.1044, 0.5672], ["O", 0.825, 0.1584, 0.8792], ["La", 0.3605, 0.8458, 0.4812], ["O", 0.5188, 0.8186, 0.4464], ["O", 0.178, 0.5156, 0.8062], ["La", 0.4662, 0.9396, 0.815], ["O", 0.1317, 0.3884, 0.8885], ["La", 0.3237, 0.6169, 0.8737], ["O", 0.2769, 0.9016, 0.7666], ["O", 0.9911, 0.9464, 0.806], ["La", 0.1022, 0.1764, 0.3557], ["O", 0.2518, 0.1955, 0.8725], ["La", 0.4944, 0.2388, 0.2649], ["Zr", 0.6465, 0.9464, 0.7045], ["O", 0.1869, 0.6457, 0.328], ["Zr", 0.3312, 0.5857, 0.729], ["Zr", 0.705, 0.4108, 0.6015], ["La", 0.4308, 0.4953, 0.3101], ["Zr", 0.7981, 0.5447, 0.7939], ["La", 0.4775, 0.4428, 0.5522], ["O", 0.0805, 0.8181, 0.3851], ["O", 0.3485, 0.2587, 0.7805], ["Zr", 0.103, 0.4582, 0.3202], ["O", 0.7364, 0.6433, 0.748], ["La", 0.9156, 0.7922, 0.3171], ["O", 0.0404, 0.3601, 0.4984], ["O", 0.9807, 0.0945, 0.7004], ["La", 0.9784, 0.526, 0.675], ["Zr", 0.5501, 0.0763, 0.3693], ["La", 0.6305, 0.8499, 0.5452], ["O", 0.2879, 0.7751, 0.8585], ["O", 0.7955, 0.8176, 0.4814], ["O", 0.369, 0.3238, 0.2464], ["O", 0.285, 0.4302, 0.5336], ["O", 0.3905, 0.5772, 0.3802], ["O", 0.1886, 0.3748, 0.7195], ["O", 0.0976, 0.995, 0.5388], ["O", 0.1091, 0.9953, 0.3148], ["O", 0.0293, 0.4144, 0.2435], ["La", 0.0223, 0.9101, 0.4614], ["La", 0.2181, 0.0423, 0.8047], ["La", 0.7312, 0.9463, 0.4245], ["O", 0.9162, 0.427, 0.3326], ["O", 0.1009, 0.4551, 0.397], ["O", 0.5489, 0.2726, 0.5651], ["O", 0.9934, 0.2191, 0.7964], ["La", 0.3307, 0.7444, 0.6285], ["O", 0.1756, 0.6491, 0.4682], ["O", 0.9628, 0.6617, 0.7422], ["O", 0.6141, 0.8419, 0.862], ["La", 0.4056, 0.2874, 0.4261], ["H", 0.7554, 0.4488, 0.2281], ["H", 0.2959, 0.3069, 0.2271], ["H", 0.0822, 0.4255, 0.2146], ["H", 0.7893, 0.0112, 0.2144], ["H", 0.8291, 0.1494, 0.9153], ["H", 0.116, 0.3342, 0.9173], ["H", 0.6317, 0.8573, 0.8978], ["H", 0.2201, 0.1726, 0.9066]]}, "structure_after_r2scan": {"lattice_angstrom": [[12.271, 0.0, 0.0], [-6.135, 10.627, 0.0], [0.0, 0.0, 26.317]], "sites_fractional": [["Mo", 0.1596, 0.7335, 0.0602], ["Te", 0.8255, 0.3974, 0.9899], ["Te", 0.8262, 0.3965, 0.1276], ["Mo", 0.3239, 0.0612, 0.0605], ["Te", 0.9906, 0.7306, 0.9918], ["Te", 0.9896, 0.7286, 0.1284], ["Mo", 0.161, 0.2308, 0.0612], ["Te", 0.8253, 0.8964, 0.9916], ["Te", 0.8245, 0.8964, 0.1292], ["Mo", 0.3224, 0.5628, 0.0596], ["Te", 0.9918, 0.2277, 0.9931], ["Te", 0.9902, 0.2293, 0.1275], ["Mo", 0.4886, 0.8988, 0.0606], ["Te", 0.1573, 0.5669, 0.9916], ["Te", 0.1575, 0.5646, 0.1282], ["Mo", 0.4908, 0.4007, 0.0605], ["Te", 0.1572, 0.0619, 0.9932], ["Te", 0.1583, 0.0626, 0.1296], ["Mo", 0.6606, 0.7301, 0.0606], ["Te", 0.324, 0.3967, 0.9915], ["Te", 0.3246, 0.4005, 0.1292], ["Mo", 0.8218, 0.0603, 0.0601], ["Te", 0.4927, 0.7322, 0.9937], ["Te", 0.4908, 0.7304, 0.128], ["Mo", 0.6603, 0.2321, 0.0589], ["Te", 0.3241, 0.8979, 0.9905], ["Te", 0.324, 0.8971, 0.1299], ["Mo", 0.8227, 0.5614, 0.0595], ["Te", 0.4902, 0.2319, 0.9922], ["Te", 0.4929, 0.2318, 0.1268], ["Mo", 0.99, 0.8967, 0.0609], ["Te", 0.6574, 0.5639, 0.9909], ["Te", 0.6585, 0.5636, 0.1295], ["Mo", 0.9916, 0.3981, 0.0593], ["Te", 0.6555, 0.062, 0.992], ["Te", 0.6569, 0.0657, 0.1283], ["La", 0.1901, 0.3952, 0.6151], ["O", 0.7107, 0.5086, 0.5377], ["Zr", 0.2308, 0.9589, 0.3569], ["Zr", 0.6869, 0.8493, 0.2891], ["O", 0.7641, 0.3685, 0.6692], ["La", 0.7231, 0.3883, 0.3596], ["O", 0.1408, 0.5656, 0.5981], ["La", 0.0291, 0.6002, 0.4026], ["O", 0.5773, 0.4475, 0.6382], ["La", 0.872, 0.7246, 0.5707], ["La", 0.6095, 0.6444, 0.6689], ["O", 0.3676, 0.9101, 0.3908], ["O", 0.3058, 0.9172, 0.6301], ["O", 0.69, 0.9298, 0.6287], ["O", 0.4759, 0.1755, 0.689], ["La", 0.3999, 0.7407, 0.3522], ["O", 0.7275, 0.0539, 0.5198], ["O", 0.9588, 0.5439, 0.839], ["La", 0.1288, 0.1976, 0.5082], ["La", 0.6436, 0.1907, 0.4969], ["O", 0.3933, 0.0571, 0.3154], ["O", 0.2062, 0.3586, 0.3037], ["O", 0.9304, 0.8326, 0.6444], ["La", 0.8252, 0.2302, 0.2723], ["O", 0.7015, 0.3456, 0.8015], ["O", 0.4383, 0.0291, 0.5084], ["O", 0.3737, 0.5452, 0.6514], ["O", 0.4459, 0.1047, 0.837], ["La", 0.8336, 0.1584, 0.6005], ["La", 0.9222, 0.8182, 0.7315], ["O", 0.9505, 0.2174, 0.3348], ["O", 0.792, 0.8589, 0.3506], ["O", 0.6021, 0.9341, 0.3379], ["La", 0.08, 0.0502, 0.6405], ["Zr", 0.986, 0.2365, 0.7194], ["O", 0.2162, 0.2923, 0.4231], ["Zr", 0.3526, 0.9947, 0.6984], ["O", 0.6612, 0.6832, 0.5844], ["O", 0.6958, 0.0337, 0.7815], ["O", 0.842, 0.4104, 0.4408], ["O", 0.556, 0.2107, 0.4112], ["O", 0.7836, 0.1312, 0.6894], ["La", 0.6742, 0.2169, 0.7299], ["La", 0.607, 0.6494, 0.8082], ["O", 0.7327, 0.8405, 0.7435], ["O", 0.5144, 0.361, 0.3314], ["O", 0.6985, 0.5413, 0.849], ["O", 0.2873, 0.2373, 0.6151], ["La", 0.9939, 0.5068, 0.5308], ["La", 0.1496, 0.6805, 0.7914], ["O", 0.9953, 0.3321, 0.6527], ["O", 0.2169, 0.063, 0.4086], ["La", 0.5095, 0.3152, 0.848], ["O", 0.9588, 0.6895, 0.4868], ["O", 0.4514, 0.7224, 0.7936], ["La", 0.2699, 0.4968, 0.4539], ["O", 0.5145, 0.7018, 0.2863], ["O", 0.512, 0.9819, 0.7183], ["O", 0.8972, 0.5639, 0.6035], ["O", 0.2154, 0.0444, 0.7107], ["O", 0.9232, 0.3572, 0.751], ["O", 0.4971, 0.7599, 0.6923], ["O", 0.5196, 0.4699, 0.4623], ["La", 0.9193, 0.2631, 0.4273], ["O", 0.6446, 0.1889, 0.3141], ["O", 0.7123, 0.3644, 0.2493], ["O", 0.6947, 0.1033, 0.4169], ["O", 0.9653, 0.0712, 0.4328], ["O", 0.7997, 0.3186, 0.5609], ["O", 0.2169, 0.6441, 0.7068], ["O", 0.821, 0.6062, 0.3716], ["O", 0.4282, 0.4883, 0.8533], ["O", 0.4301, 0.7655, 0.5498], ["La", 0.7339, 0.5938, 0.4575], ["La", 0.9369, 0.344, 0.8375], ["O", 0.3378, 0.2246, 0.5057], ["O", 0.459, 0.5183, 0.7425], ["O", 0.024, 0.166, 0.5874], ["O", 0.7802, 0.7782, 0.2548], ["La", 0.2359, 0.3398, 0.8074], ["O", 0.7649, 0.0126, 0.2424], ["La", 0.3917, 0.3116, 0.6932], ["La", 0.8482, 0.002, 0.8178], ["La", 0.3421, 0.0888, 0.567], ["O", 0.8394, 0.1454, 0.8842], ["La", 0.3629, 0.8302, 0.48], ["O", 0.5084, 0.7951, 0.4387], ["O", 0.2226, 0.5276, 0.797], ["La", 0.478, 0.9365, 0.8152], ["O", 0.1408, 0.4032, 0.884], ["La", 0.3428, 0.6169, 0.8738], ["O", 0.285, 0.8979, 0.7681], ["O", 0.0016, 0.9317, 0.8065], ["La", 0.0949, 0.1564, 0.3566], ["O", 0.2588, 0.1981, 0.872], ["La", 0.4895, 0.2262, 0.2651], ["Zr", 0.6595, 0.9397, 0.7067], ["O", 0.1839, 0.6272, 0.3264], ["Zr", 0.3561, 0.607, 0.7331], ["Zr", 0.7077, 0.4001, 0.602], ["La", 0.425, 0.4815, 0.3038], ["Zr", 0.8115, 0.5323, 0.7975], ["La", 0.4761, 0.4231, 0.5515], ["O", 0.0773, 0.8045, 0.3835], ["O", 0.3687, 0.2587, 0.7823], ["Zr", 0.0992, 0.4398, 0.3201], ["O", 0.7373, 0.6171, 0.749], ["La", 0.9121, 0.7794, 0.3154], ["O", 0.037, 0.3447, 0.4995], ["O", 0.9635, 0.0635, 0.706], ["La", 0.9863, 0.5152, 0.6751], ["Zr", 0.5464, 0.0623, 0.3689], ["La", 0.6404, 0.8415, 0.548], ["O", 0.3019, 0.7718, 0.8608], ["O", 0.793, 0.8046, 0.4801], ["O", 0.3641, 0.3073, 0.2367], ["O", 0.2843, 0.4162, 0.5331], ["O", 0.3798, 0.5542, 0.374], ["O", 0.1809, 0.3266, 0.7144], ["O", 0.0969, 0.9797, 0.5383], ["O", 0.1053, 0.9803, 0.3128], ["O", 0.0287, 0.3921, 0.2414], ["La", 0.0203, 0.8976, 0.4602], ["La", 0.2277, 0.0408, 0.8045], ["La", 0.7261, 0.9277, 0.4232], ["O", 0.9144, 0.4157, 0.329], ["O", 0.0955, 0.4375, 0.3966], ["O", 0.5498, 0.2591, 0.5659], ["O", 0.006, 0.2127, 0.7986], ["La", 0.3349, 0.735, 0.6267], ["O", 0.1764, 0.6348, 0.4669], ["O", 0.9708, 0.6486, 0.7451], ["O", 0.6472, 0.834, 0.867], ["La", 0.4021, 0.2756, 0.4238], ["H", 0.7546, 0.4398, 0.2292], ["H", 0.2762, 0.2825, 0.2398], ["H", 0.0834, 0.3682, 0.2247], ["H", 0.8155, 0.0003, 0.2174], ["H", 0.7628, 0.1094, 0.9038], ["H", 0.123, 0.3432, 0.9109], ["H", 0.6723, 0.8403, 0.9021], ["H", 0.2169, 0.1726, 0.9043]]}, "definitions": "The barrier for holes is the channel's valence edge less the insulator's, and that for electrons is the insulator's conduction edge less the channel's. By our own rule, the glass's valence edge passes over one filled level for every 20 anions, which in oxides usually puts it 0.2 to 0.7 eV under the highest, and with nitrogen can put it further. Its conduction edge passes over up to as many empty levels that are spread over fewer than ten atoms.", "run_times": ["r²SCAN and HSE06 on the channel in our DFT code, 2 runs (3 to 12 atoms): 17 to 235 s each on 16 vCPUs (AMD EPYC, Intel Xeon).", "melt, quench and vibrations of the glass with PET-MAD, 6 runs (91 atoms): 1,679 to 1,784 s each on 4 vCPUs (AMD EPYC).", "r²SCAN relaxation of the glass in our DFT code, 6 runs (91 atoms): 136 to 759 s each on 16 vCPUs (AMD EPYC, Intel Xeon).", "levels of the glass in our DFT code, once with HSE06 and twice with dielectric-dependent PBE0, 6 runs (91 atoms): 269 to 463 s each on 16 vCPUs (AMD EPYC, Intel Xeon).", "melt and quench of the film with PET-MAD, 16 runs (142 atoms): 1,518 to 3,290 s each on 4 vCPUs (AMD EPYC).", "relaxation of the sheet on the film with PET-MAD and D3, 16 runs (178 atoms): 499 to 739 s each on 4 vCPUs (AMD EPYC).", "r²SCAN+rVV10 relaxation of the stack in our DFT code, 16 runs (178 atoms): 115 to 653 s each on 16 vCPUs (AMD EPYC, Intel Xeon)."]}